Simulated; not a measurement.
{"formula": "CaYAu2", "space_group": "P4/mmm", "property": "orbital make-up of the electronic states", "method": {"name": "r²SCAN, with Löwdin's projections of the states", "program": "our DFT code", "known_error": "In our tests on 61 crystals, our DFT code and VASP agreed within 0.05 eV on a centre and 1 point on a share nine times in ten, but another choice of orbitals often changes a share by 10 to 60% of itself, and typically moves a centre by 0.1 eV, or by 0.3 for an early metal's d and 0.7 for a metal's p."}, "notes": ["Our DFT code projects the states on free atoms' orbitals, made orthogonal by Löwdin's method, and our own script averages over energy, so counts and shares are approximate.", "A shell's centre is the mean energy of the middle 80% of its filled states, over all its element's atoms, and its marks are the means around their 10% and 90% points. Its count includes its share of the bonds, so a formally empty shell has one too.", "Energies are from the Fermi level, and states are counted down to −12 eV, or −17 for Y 4d. A shell may have gaps between its marks, so its centre is a mean and needn't be a level. Weight in a distant band can pull a mark far out, and the centre too.", "Densities of states are of both spins, and are converged to about 5%, except beside narrow peaks and in dips. Those at the Fermi level are averaged over about 0.1 eV, so beside a steep edge they take in its tail.", "The empty d shell of Ca is projected on for the shares, and not for the counts.", "The d shells of Ca and Y are wide enough to take in part of the neighbours' states, so their weight in the filled states and at the Fermi level can be too high.", "These states are calculated without spin–orbit coupling, which would split Au 5d."], "caution": "Some of these results are doubtful; see the notes after them.", "values": {"filled_shells": {"Y 4d": {"electrons_per_atom": 2.3, "centre_eV": -2.69, "lower_mark_eV": -5.6, "upper_mark_eV": -0.3}, "Au 5d": {"electrons_per_atom": 9.7, "centre_eV": -4.89, "lower_mark_eV": -5.5, "upper_mark_eV": -4.1}}, "states_at_the_fermi_level_per_eV_per_atom": 0.65, "mean_states_per_eV_per_atom_in_ranges_from_the_fermi_level": {"−1.5 to 0 eV": 0.44, "−0.3 to 0 eV": 0.65, "0 to 0.3 eV": 0.59, "0 to 1.5 eV": 0.62}, "shares_at_the_fermi_level_percent": {"Y 4d": 32, "Ca 3d": 20, "Au 5d": 6, "the rest": 42}, "states_at_the_fermi_level_per_eV_per_atom_of_its_element": {"Ca 3d": 0.52, "Y 4d": 0.84, "Au 5d": 0.08}}, "structure": {"cell": {"a": 3.594, "c": 7.253}, "sites": [["Ca", "1a", 0, 0, 0], ["Y", "1b", 0, 0, 0.5], ["Au", "2h", 0.5, 0.5, 0.2706]], "relaxed_in": "r²SCAN", "starting_structure": "a calculated one from the Alexandria database"}, "ground_state": {"method": "r²SCAN", "program": "our DFT code", "energy_above_hull_meV_per_atom": 31, "magnetic_order": "none"}, "notes_on_the_results": {"notes": ["Within 1.5 eV of the Fermi level the density of states, per eV and atom and averaged over about 0.1 eV, is highest (0.96) at the upper end of that range. Within 1.5 eV of the Fermi level it is lowest (0.15) at the lower end of that range.", "The rest of the states lies in shells that aren't named, such as most elements' outer s, or in no orbital, as between the atoms. At the Fermi level it is so large that the named shells are a poor description. Most metals' empty p shells aren't projected on, so their neighbours' counts and shares take in part of that weight.", "The remaining notes are on the crystal's structure and ground state.", "Learned potentials relaxed some other structures of this formula and put them higher, and DFT didn't calculate them, so one may still be lower.", "Spin–orbit coupling takes the ground state's density of states at the Fermi level from 0.65 to 0.51 per eV per atom."]}, "run_times": {"this_property": ["Our DFT code, r²SCAN single point with density of states, 2 runs (4 atoms, 500 k-points, 2,916-point k-mesh for the density of states): 18 to 24 s each on 4 vCPUs (AMD EPYC).", "Of these, the runs added for the analysis of the shells (methods run: r²SCAN) used 72 vCPU-seconds.", "Of these, the runs added for the analysis of the Fermi level (methods run: r²SCAN) used 96 vCPU-seconds.", "A calculation may also rest on runs that weren't added for it."]}}